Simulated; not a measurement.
{"formula": "La5O2NS4", "space_group": "C2/m", "property": "shifts of the vibrations at Γ with pressure", "method": {"name": "harmonic modes at Γ, from force constants by perturbation theory in r²SCAN, in cells with 2% less and more volume, with the shape and atoms relaxed", "program": "The DFT code, with our own scripts for the modes and their slopes", "known_error": "In our tests on 14 insulators without moments, half of 62 measured slopes, all under 10 cm⁻¹ per GPa, were met within 0.4, and nine in ten within 1.1."}, "notes": ["A Grüneisen parameter is −d ln ν/d ln V, and a slope is that times the frequency over the bulk modulus, both at zero pressure and 0 K.", "Under 50 cm⁻¹ neither a Grüneisen parameter nor a slope counts as a value, since a small error in the forces can change them much.", "In our tests, two codes' Grüneisen parameters differed by up to 0.15 for lines above 170 cm⁻¹, and mostly by up to 0.4 for those from 90 to 150, and none under 90 was compared. For a line near 90 cm⁻¹ that pressure softens fast, they were −5.9 and −4.4.", "Polar modes are taken at their transverse frequencies.", "The cell's angles change too, so the axes' changes needn't add up to the volume's.", "The remaining notes are on the crystal's structure and ground state.", "The gap in r²SCAN is typically 20 to 30% too narrow, by our tests."], "values": {"highest_mode_slope_cm-1_per_GPa": 4.8, "highest_mode_gruneisen_parameter": 0.74, "least_gruneisen_parameter_of_modes_from_50_cm-1": 0.69, "modes": [{"frequency_cm-1": 43, "symmetry": "Bu", "allowed_in": "infrared", "gruneisen_parameter": null, "slope_cm-1_per_GPa": null, "kinetic_energy_and_motion": "La 87%"}, {"frequency_cm-1": 47, "symmetry": "Au", "allowed_in": "infrared", "gruneisen_parameter": null, "slope_cm-1_per_GPa": null, "kinetic_energy_and_motion": "La 86%"}, {"frequency_cm-1": 56, "symmetry": "Bg", "allowed_in": "Raman", "gruneisen_parameter": 1.4, "slope_cm-1_per_GPa": 0.9, "kinetic_energy_and_motion": "La 83%"}, {"frequency_cm-1": 59, "symmetry": "Ag", "allowed_in": "Raman", "gruneisen_parameter": 1.5, "slope_cm-1_per_GPa": 1.1, "kinetic_energy_and_motion": "La 81%, S 17%"}, {"frequency_cm-1": 69, "symmetry": "Bu", "allowed_in": "infrared", "gruneisen_parameter": 4.2, "slope_cm-1_per_GPa": 3.6, "kinetic_energy_and_motion": "La 80%, S 17%"}, {"frequency_cm-1": 73, "symmetry": "Ag", "allowed_in": "Raman", "gruneisen_parameter": 1.5, "slope_cm-1_per_GPa": 1.4, "kinetic_energy_and_motion": "La 94%"}, {"frequency_cm-1": 78, "symmetry": "Bg", "allowed_in": "Raman", "gruneisen_parameter": 1.4, "slope_cm-1_per_GPa": 1.3, "kinetic_energy_and_motion": "La 94%"}, {"frequency_cm-1": 84, "symmetry": "Ag", "allowed_in": "Raman", "gruneisen_parameter": 2.5, "slope_cm-1_per_GPa": 2.6, "kinetic_energy_and_motion": "La 94%"}, {"frequency_cm-1": 87, "symmetry": "Au", "allowed_in": "infrared", "gruneisen_parameter": 2.3, "slope_cm-1_per_GPa": 2.5, "kinetic_energy_and_motion": "La 94%"}, {"frequency_cm-1": 87, "symmetry": "Bg", "allowed_in": "Raman", "gruneisen_parameter": 2.5, "slope_cm-1_per_GPa": 2.7, "kinetic_energy_and_motion": "La 95%"}, {"frequency_cm-1": 89, "symmetry": "Bg", "allowed_in": "Raman", "gruneisen_parameter": 1.4, "slope_cm-1_per_GPa": 1.5, "kinetic_energy_and_motion": "La 84%, S 16%"}, {"frequency_cm-1": 92, "symmetry": "Bu", "allowed_in": "infrared", "gruneisen_parameter": 1.5, "slope_cm-1_per_GPa": 1.7, "kinetic_energy_and_motion": "La 93%"}, {"frequency_cm-1": 99, "symmetry": "Ag", "allowed_in": "Raman", "gruneisen_parameter": 1.3, "slope_cm-1_per_GPa": 1.6, "kinetic_energy_and_motion": "La 93%"}, {"frequency_cm-1": 100, "symmetry": "Bu", "allowed_in": "infrared", "gruneisen_parameter": 1.7, "slope_cm-1_per_GPa": 2.1, "kinetic_energy_and_motion": "La 88%"}, {"frequency_cm-1": 102, "symmetry": "Ag", "allowed_in": "Raman", "gruneisen_parameter": 1.1, "slope_cm-1_per_GPa": 1.4, "kinetic_energy_and_motion": "La 86%"}, {"frequency_cm-1": 104, "symmetry": "Au", "allowed_in": "infrared", "gruneisen_parameter": 2.2, "slope_cm-1_per_GPa": 2.9, "kinetic_energy_and_motion": "La 92%"}, {"frequency_cm-1": 109, "symmetry": "Bg", "allowed_in": "Raman", "gruneisen_parameter": 0.9, "slope_cm-1_per_GPa": 1.2, "kinetic_energy_and_motion": "La 96%"}, {"frequency_cm-1": 110, "symmetry": "Au", "allowed_in": "infrared", "gruneisen_parameter": 2.0, "slope_cm-1_per_GPa": 2.7, "kinetic_energy_and_motion": "La 95%"}, {"frequency_cm-1": 117, "symmetry": "Bu", "allowed_in": "infrared", "gruneisen_parameter": 1.5, "slope_cm-1_per_GPa": 2.2, "kinetic_energy_and_motion": "La 94%"}, {"frequency_cm-1": 121, "symmetry": "Ag", "allowed_in": "Raman", "gruneisen_parameter": 1.1, "slope_cm-1_per_GPa": 1.7, "kinetic_energy_and_motion": "La 93%"}, {"frequency_cm-1": 139, "symmetry": "Ag", "allowed_in": "Raman", "gruneisen_parameter": 1.9, "slope_cm-1_per_GPa": 3.4, "kinetic_energy_and_motion": "La 85%"}, {"frequency_cm-1": 147, "symmetry": "Bu", "allowed_in": "infrared", "gruneisen_parameter": 1.8, "slope_cm-1_per_GPa": 3.2, "kinetic_energy_and_motion": "La 89%"}, {"frequency_cm-1": 161, "symmetry": "Ag", "allowed_in": "Raman", "gruneisen_parameter": 1.7, "slope_cm-1_per_GPa": 3.4, "kinetic_energy_and_motion": "La 80%"}, {"frequency_cm-1": 162, "symmetry": "Bu", "allowed_in": "infrared", "gruneisen_parameter": 2.4, "slope_cm-1_per_GPa": 4.8, "kinetic_energy_and_motion": "S 72%, La 25%"}, {"frequency_cm-1": 166, "symmetry": "Ag", "allowed_in": "Raman", "gruneisen_parameter": 1.7, "slope_cm-1_per_GPa": 3.5, "kinetic_energy_and_motion": "S 81%"}, {"frequency_cm-1": 172, "symmetry": "Ag", "allowed_in": "Raman", "gruneisen_parameter": 1.82, "slope_cm-1_per_GPa": 3.9, "kinetic_energy_and_motion": "La 66%, S 31%"}, {"frequency_cm-1": 173, "symmetry": "Bg", "allowed_in": "Raman", "gruneisen_parameter": 2.93, "slope_cm-1_per_GPa": 6.3, "kinetic_energy_and_motion": "S 87%"}, {"frequency_cm-1": 173, "symmetry": "Bu", "allowed_in": "infrared", "gruneisen_parameter": 2.24, "slope_cm-1_per_GPa": 4.8, "kinetic_energy_and_motion": "S 69%, La 30%"}, {"frequency_cm-1": 176, "symmetry": "Au", "allowed_in": "infrared", "gruneisen_parameter": 2.84, "slope_cm-1_per_GPa": 6.2, "kinetic_energy_and_motion": "S 94%"}, {"frequency_cm-1": 177, "symmetry": "Bu", "allowed_in": "infrared", "gruneisen_parameter": 1.43, "slope_cm-1_per_GPa": 3.1, "kinetic_energy_and_motion": "La 51%, S 48%"}, {"frequency_cm-1": 182, "symmetry": "Bu", "allowed_in": "infrared", "gruneisen_parameter": 1.18, "slope_cm-1_per_GPa": 2.7, "kinetic_energy_and_motion": "La 77%, S 22%"}, {"frequency_cm-1": 189, "symmetry": "Ag", "allowed_in": "Raman", "gruneisen_parameter": 1.62, "slope_cm-1_per_GPa": 3.8, "kinetic_energy_and_motion": "S 54%, La 43%"}, {"frequency_cm-1": 190, "symmetry": "Bg", "allowed_in": "Raman", "gruneisen_parameter": 1.94, "slope_cm-1_per_GPa": 4.6, "kinetic_energy_and_motion": "S 85%"}, {"frequency_cm-1": 191, "symmetry": "Au", "allowed_in": "infrared", "gruneisen_parameter": 1.94, "slope_cm-1_per_GPa": 4.6, "kinetic_energy_and_motion": "S 89%"}, {"frequency_cm-1": 192, "symmetry": "Ag", "allowed_in": "Raman", "gruneisen_parameter": 1.75, "slope_cm-1_per_GPa": 4.2, "kinetic_energy_and_motion": "S 55%, La 43%"}, {"frequency_cm-1": 196, "symmetry": "Bu", "allowed_in": "infrared", "gruneisen_parameter": 1.83, "slope_cm-1_per_GPa": 4.4, "kinetic_energy_and_motion": "S 66%, La 28%"}, {"frequency_cm-1": 198, "symmetry": "Ag", "allowed_in": "Raman", "gruneisen_parameter": 1.75, "slope_cm-1_per_GPa": 4.3, "kinetic_energy_and_motion": "S 57%, La 37%"}, {"frequency_cm-1": 203, "symmetry": "Bu", "allowed_in": "infrared", "gruneisen_parameter": 1.88, "slope_cm-1_per_GPa": 4.7, "kinetic_energy_and_motion": "S 51%, La 43%"}, {"frequency_cm-1": 212, "symmetry": "Au", "allowed_in": "infrared", "gruneisen_parameter": 1.82, "slope_cm-1_per_GPa": 4.8, "kinetic_energy_and_motion": "S 83%, La 17%"}, {"frequency_cm-1": 212, "symmetry": "Ag", "allowed_in": "Raman", "gruneisen_parameter": 1.33, "slope_cm-1_per_GPa": 3.5, "kinetic_energy_and_motion": "S 69%, La 28%"}, {"frequency_cm-1": 213, "symmetry": "Bg", "allowed_in": "Raman", "gruneisen_parameter": 1.77, "slope_cm-1_per_GPa": 4.7, "kinetic_energy_and_motion": "S 83%, La 15%"}, {"frequency_cm-1": 216, "symmetry": "Bu", "allowed_in": "infrared", "gruneisen_parameter": 1.83, "slope_cm-1_per_GPa": 4.9, "kinetic_energy_and_motion": "S 81%"}, {"frequency_cm-1": 218, "symmetry": "Ag", "allowed_in": "Raman", "gruneisen_parameter": 1.76, "slope_cm-1_per_GPa": 4.8, "kinetic_energy_and_motion": "S 87%"}, {"frequency_cm-1": 227, "symmetry": "Bg", "allowed_in": "Raman", "gruneisen_parameter": 1.97, "slope_cm-1_per_GPa": 5.6, "kinetic_energy_and_motion": "S 63%, O 29%"}, {"frequency_cm-1": 228, "symmetry": "Bu", "allowed_in": "infrared", "gruneisen_parameter": 1.62, "slope_cm-1_per_GPa": 4.6, "kinetic_energy_and_motion": "S 89%"}, {"frequency_cm-1": 231, "symmetry": "Au", "allowed_in": "infrared", "gruneisen_parameter": 1.9, "slope_cm-1_per_GPa": 5.5, "kinetic_energy_and_motion": "S 88%"}, {"frequency_cm-1": 240, "symmetry": "Ag", "allowed_in": "Raman", "gruneisen_parameter": 1.4, "slope_cm-1_per_GPa": 4.2, "kinetic_energy_and_motion": "S 84%"}, {"frequency_cm-1": 240, "symmetry": "Bu", "allowed_in": "infrared", "gruneisen_parameter": 1.55, "slope_cm-1_per_GPa": 4.6, "kinetic_energy_and_motion": "S 84%"}, {"frequency_cm-1": 241, "symmetry": "Bg", "allowed_in": "Raman", "gruneisen_parameter": 1.8, "slope_cm-1_per_GPa": 5.4, "kinetic_energy_and_motion": "O 58%, S 38%; stretches La–O"}, {"frequency_cm-1": 250, "symmetry": "Bg", "allowed_in": "Raman", "gruneisen_parameter": 2.65, "slope_cm-1_per_GPa": 8.2, "kinetic_energy_and_motion": "N 93%; stretches La–N"}, {"frequency_cm-1": 251, "symmetry": "Ag", "allowed_in": "Raman", "gruneisen_parameter": 1.37, "slope_cm-1_per_GPa": 4.3, "kinetic_energy_and_motion": "S 78%"}, {"frequency_cm-1": 251, "symmetry": "Bu", "allowed_in": "infrared", "gruneisen_parameter": 1.32, "slope_cm-1_per_GPa": 4.1, "kinetic_energy_and_motion": "S 61%, O 28%"}, {"frequency_cm-1": 269, "symmetry": "Au", "allowed_in": "infrared", "gruneisen_parameter": 1.39, "slope_cm-1_per_GPa": 4.7, "kinetic_energy_and_motion": "O 91%; stretches La–O"}, {"frequency_cm-1": 281, "symmetry": "Ag", "allowed_in": "Raman", "gruneisen_parameter": 1.23, "slope_cm-1_per_GPa": 4.3, "kinetic_energy_and_motion": "S 81%, La 16%"}, {"frequency_cm-1": 285, "symmetry": "Au", "allowed_in": "infrared", "gruneisen_parameter": 1.93, "slope_cm-1_per_GPa": 6.8, "kinetic_energy_and_motion": "N 95%; stretches La–N"}, {"frequency_cm-1": 313, "symmetry": "Ag", "allowed_in": "Raman", "gruneisen_parameter": 0.78, "slope_cm-1_per_GPa": 3.0, "kinetic_energy_and_motion": "O 73%, S 22%; stretches La–O"}, {"frequency_cm-1": 314, "symmetry": "Bu", "allowed_in": "infrared", "gruneisen_parameter": 0.69, "slope_cm-1_per_GPa": 2.7, "kinetic_energy_and_motion": "O 91%; stretches La–O"}, {"frequency_cm-1": 329, "symmetry": "Bu", "allowed_in": "infrared", "gruneisen_parameter": 0.88, "slope_cm-1_per_GPa": 3.6, "kinetic_energy_and_motion": "O 53%, S 44%; stretches La–O"}, {"frequency_cm-1": 359, "symmetry": "Ag", "allowed_in": "Raman", "gruneisen_parameter": 0.91, "slope_cm-1_per_GPa": 4.1, "kinetic_energy_and_motion": "O 84%; stretches La–O"}, {"frequency_cm-1": 367, "symmetry": "Ag", "allowed_in": "Raman", "gruneisen_parameter": 0.78, "slope_cm-1_per_GPa": 3.5, "kinetic_energy_and_motion": "N 54%, O 40%; stretches La–N and La–O"}, {"frequency_cm-1": 369, "symmetry": "Ag", "allowed_in": "Raman", "gruneisen_parameter": 0.85, "slope_cm-1_per_GPa": 3.9, "kinetic_energy_and_motion": "O 50%, N 37%; stretches La–O and La–N"}, {"frequency_cm-1": 380, "symmetry": "Au", "allowed_in": "infrared", "gruneisen_parameter": 1.23, "slope_cm-1_per_GPa": 5.8, "kinetic_energy_and_motion": "O 96%; stretches La–O"}, {"frequency_cm-1": 382, "symmetry": "Bg", "allowed_in": "Raman", "gruneisen_parameter": 1.22, "slope_cm-1_per_GPa": 5.8, "kinetic_energy_and_motion": "O 96%; stretches La–O"}, {"frequency_cm-1": 402, "symmetry": "Bu", "allowed_in": "infrared", "gruneisen_parameter": 0.89, "slope_cm-1_per_GPa": 4.5, "kinetic_energy_and_motion": "O 51%, N 34%; stretches La–O and La–N"}, {"frequency_cm-1": 443, "symmetry": "Bu", "allowed_in": "infrared", "gruneisen_parameter": 0.77, "slope_cm-1_per_GPa": 4.2, "kinetic_energy_and_motion": "O 88%; stretches La–O"}, {"frequency_cm-1": 445, "symmetry": "Bu", "allowed_in": "infrared", "gruneisen_parameter": 0.7, "slope_cm-1_per_GPa": 3.9, "kinetic_energy_and_motion": "N 61%, O 28%; stretches La–N"}, {"frequency_cm-1": 474, "symmetry": "Ag", "allowed_in": "Raman", "gruneisen_parameter": 0.76, "slope_cm-1_per_GPa": 4.5, "kinetic_energy_and_motion": "O 93%; stretches La–O"}, {"frequency_cm-1": 507, "symmetry": "Ag", "allowed_in": "Raman", "gruneisen_parameter": 0.71, "slope_cm-1_per_GPa": 4.5, "kinetic_energy_and_motion": "N 96%; stretches La–N"}, {"frequency_cm-1": 514, "symmetry": "Bu", "allowed_in": "infrared", "gruneisen_parameter": 0.74, "slope_cm-1_per_GPa": 4.8, "kinetic_energy_and_motion": "N 82%; stretches La–N"}], "bulk_modulus_GPa": 81, "percent_change_of_axes_for_1_percent_of_volume": {"a": 0.31, "b": 0.22, "c": 0.44}}, "structure": {"cell": {"a": 15.785, "b": 4.097, "c": 16.789, "beta": 101.03}, "sites": [["La", "4i", 0.0165, 0, 0.1673], ["La", "4i", 0.0777, 0, 0.5933], ["La", "4i", 0.2666, 0, 0.2064], ["La", "4i", 0.3591, 0, 0.5859], ["La", "4i", 0.3756, 0, 0.9755], ["O", "4i", 0.138, 0, 0.0964], ["O", "4i", 0.4966, 0, 0.0857], ["N", "4i", 0.0728, 0, 0.4504], ["S", "4i", 0.1786, 0, 0.9005], ["S", "4i", 0.2869, 0, 0.4057], ["S", "4i", 0.3426, 0, 0.7567], ["S", "4i", 0.453, 0, 0.2835]], "relaxed_in": "r²SCAN", "starting_structure": "a calculated one from the Materials Project"}, "ground_state": {"method": "r²SCAN", "program": "dft", "energy_above_hull_meV_per_atom": 3, "magnetic_order": "none"}, "notes_on_the_results": {"notes": ["A separate calculation of its harmonic spectrum, by frozen waves, found no imaginary mode at its own wavevectors."]}, "run_times": {"this_property": ["r²SCAN relaxation in a fixed cell, 7 runs (24 atoms, 80 k-points): from 30 s (3 steps) to 50 s (6 steps) on 16 vCPUs (AMD EPYC), summing to 4.7 min.", "r²SCAN DFPT Γ-point phonons with their ground state, 3 runs (24 atoms, 40 k-points): 59 to 84 s each on 16 vCPUs (AMD EPYC), summing to 3.6 min.", "Together these used 2.2 vCPU-hours."]}}